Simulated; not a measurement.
{"property": "binding of a point defect to a dislocation", "host": "SiC", "host_structure": "zinc-blende", "dislocation": "Lomer edge dislocation", "burgers_vector": "1/2⟨110⟩, 3.08 Å long", "line": "⟨110⟩", "glide_plane": "{001}", "core": "C core", "form": "5/7 ring (rings as seen along the line)", "defect": "N in place of Si", "series": ["Substitutes for Si, and its vacancy, at the Lomer edge dislocation (C core) in 3C-SiC, by defect", "N in place of Si at the dislocations of 3C-SiC, by dislocation"], "definition": "The defect's energy in the perfect crystal less that at its best place found at the core, each over the same cell without it, so that a positive value means attraction. The defect is defined by the atoms added and removed, and may take any shape. The main value has the Fermi level at the middle of each method's own gap, and on each side the charge that HSE06 makes stable there, among those found. The cores' own bands keep their filling. The guest has left its site and is bonded to Si, as when it changes places with a neighbour, both at the core and in the perfect crystal. No start had the guest and that neighbour far apart, which may be lower still.", "cell": "A periodic cell of 560 atoms, 12.3 Å long along the line, has two straight dislocations of opposite sign. Each lies 15 Å from the nearest other, and the cell was strained to cancel its mean stress, except along the line. The two cores are chemically unlike. One dislocation takes the defect.", "method": "Plane-wave PAW DFT in our DFT code, at 0 K, with no vibrations or spin–orbit coupling. Every run has a cutoff of 330 eV (the middle of its fade, and below the program's default for many elements) and Gaussian smearing of 0.01 eV. r²SCAN relaxed the structures, at its own lattice. The values in HSE06 and a dielectric-dependent r²SCAN hybrid (15.3% exact exchange, which is 1/ε∞ in r²SCAN) are single points on those. Each supercell's energy follows our DFT code's search for lower electronic states, magnetic ones included. The reference is a perfect supercell of 576 atoms with the same length along the line. Forces are under 0.02 eV/Å, at the k-point (¼, ¼, ¼). Charged cells have Kumagai and Oba's correction, with r²SCAN's static permittivity (a mean of 9.8), and the two cells are aligned by the potential at the atoms farthest from the cores. A charge counts only where our own test finds its carriers bound to the defect, and not spread through the cell or along a core. A carrier that only a hybrid's own relaxation would trap is missed.", "search": "At the core the learned potential PET-MAD made 55 relaxations, from unlike sites and from random leaps. At each charge of the main search another learned potential relaxed 34 starts. DFT relaxed 18 structures: the lowest of those and some sites picked for their strain or bonding, and at other charges its own lowest and some with a bond opened, and some in which the guest had changed places with a neighbour, on selected bonds only. The perfect crystal was searched likewise, with 11 in DFT, some from such a change of places.", "known_errors": "This kind of calculation missed its small check against measurements. In Si, r²SCAN binds neutral O 44% and neutral B 90% more strongly than measured, and neutral Au 53% more weakly, though measurements average over sites. A weaker check of sites, mostly against images of nitride alloys, passed with 9 of 10: in eight cases in GaN, AlN and diamond (four from one experiment) r²SCAN puts the solute on the observed side of the core, as its size alone would, and in GaN it picks the dislocation that gathers more Al, but not the one that gathers more Mg. Binding energies in other hosts, and the charge levels, are unchecked. In 15 repeats, a cell with 1.8 times the atoms changed r²SCAN's binding by 0.025 eV (3%) on average, and by up to 0.08 eV (20%) for a charged dopant in GaAs. In 5, a longer line changed it by 0.016 eV (1%) on average. In 29 random cases, two searches from different seeds, one twice as wide and neither with exchanges of atoms, gave main values within 0.05 eV in 25. For a vacancy and an interstitial in SiC they differed by 0.6 and 0.7 eV (19 and 66%). In 6 cases the energy at some charge differed by over 0.1 eV, so the other charges and the levels are less sure. On 67 bindings in 14 semiconductors, r²SCAN in VASP differed by 0.024 eV (2%) on average, and at most by 0.18 eV (43%), for Cu in InP. That leaves out five in which VASP ended in another spin state, and those in which it gave no value. In 58 tests of r²SCAN, PBEsol and RPBE on small cells, these settings gave forces within 0.5% of those at 600 eV with the default cores.", "doubts": ["Some of these results are doubtful; see the notes after them."], "charge": {"at_the_core": 1, "in_the_perfect_crystal": 1}, "binding_energy_eV": {"r²SCAN": 2.13, "HSE06": 2.16, "dielectric-dependent r²SCAN hybrid": 2.18}, "agreement": "All find attraction. They span 0.05 eV, or 2% of their mean size.", "by_charge": {"+1": {"r²SCAN at the core": "3 Si at 1.72–1.73 Å, 0.0 μB", "r²SCAN in the perfect crystal": "3 Si at 1.78–1.79 Å, 0.0 μB", "binding_eV": {"r²SCAN": 2.13, "HSE06": 2.16}}, "0": {"r²SCAN at the core": "3 Si at 1.71 Å, 1.0 μB", "r²SCAN in the perfect crystal": "3 Si at 1.77 Å, 1.0 μB", "binding_eV": {"r²SCAN": 1.92, "HSE06": 1.91}}, "−1": {"r²SCAN at the core": "leaves electrons in a band", "r²SCAN in the perfect crystal": "3 C at 1.56–1.57 Å, 0.0 μB, and metastable, as freeing carriers to a band gains 3.81 eV"}}, "charge_levels": {"about": "Transitions between the charges that count, in eV above the perfect crystal's valence edge, so with no shallow, hydrogen-like ones. HSE06 has only the charges that r²SCAN makes stable, or nearly so, in or near its gap, at the core or in the crystal. The core's are given only within the window in which the clean core stays neutral, as judged by the clean array's bands and by opening a bond to trap two carriers.", "r²SCAN": {"crystal's_gap": 1.72, "in_the_perfect_crystal": {"+1/0": 1.31}, "window": [0.34, 1.66], "at_the_core": {"+1/0": 1.53}, "binding_eV_with_the_Fermi_level_at_the_window's_ends": [2.13, 1.92]}, "HSE06": {"crystal's_gap": 2.23, "in_the_perfect_crystal": {"+1/0": 1.73}, "window": [0.34, 2.18], "at_the_core": {"+1/0": 1.98}, "binding_eV_with_the_Fermi_level_at_the_window's_ends": [2.16, 1.91]}}, "by_place": {"about": "r²SCAN's binding at each unlike place that it relaxed, with the charge +1 there and in the perfect crystal. In the crystal the guest has changed places with a neighbour, so a place where it has kept its site is omitted, unless that is the best. Where the guest has left its site, x and y are its own, and the volume is that site's. ", "columns": ["x from the core's middle (Å)", "y", "the clean site's volume (% over the crystal's)", "nearest atoms", "binding (eV)"], "rows": [[0.0, 2.6, -10.2, "3 Si at 1.72–1.73 Å", 2.13], [-0.1, 2.6, -6.4, "1 C + 3 Si at 1.55–1.87 Å", 2.01], [0.8, 0.3, -6.4, "1 C + 2 Si at 1.55–1.80 Å", 1.46], [2.7, 2.3, -6.4, "1 C + 3 Si at 1.68–1.94 Å", 1.34]]}, "structures_in_r²SCAN": {"about": "Of the main states. Atoms are given in Å from the guest, with z along the line, and at the core y normal to {001}. The crystal's nearest neighbours are 1.89 Å apart. A Löwdin charge depends on its basis, and suits only a comparison of the two places.", "clean_core": {"period_ang": 3.08, "in_6.16_ang_of_line": {"rings_of_3_4_5_or_7_atoms": {"5": 4, "7": 4}, "atoms_without_their_four_usual_neighbours": {"C bonded to 1 C and 3 Si": 4}}, "shortest_and_longest_bonds_ang": {"Si–C": [1.79, 2.07], "C–C": [1.64, 1.64]}, "least_and_greatest_bond_angle_deg": [92, 129]}, "at_the_core": {"ang_from_the_core's_middle": 2.6, "side": "the extra half-plane's (compressed)", "clean_site's_Voronoi_volume_percent_over_the_crystal's": -10.2, "clean_site's_neighbours": {"C": 4}, "electron's_potential_energy_at_the_clean_site_over_the_far_atoms'_eV": 0.59, "nearest_atoms": "3 Si at 1.72–1.73 Å", "ang_off_its_site": 1.97, "host_atoms_that_moved_over_0.3_bonds": 1, "Lowdin_charge_e": -0.93, "moment_added_to_the_cell_muB": 0.0, "charge_correction_eV": 0.1, "shape": "The guest has left its site and is bonded to Si, as when it changes places with a neighbour. The clean site is the one that it has left.", "atoms": ["N 0.00 0.00 0.00", "Si 1.27 -1.15 -0.09", "Si -1.27 -1.15 -0.09", "Si 0.00 0.99 1.42", "C 0.00 1.23 -2.01", "C -0.82 -2.19 1.43", "C 0.82 -2.19 1.43", "C 0.82 -2.14 -1.64", "C -0.82 -2.14 -1.64", "C 2.81 -0.20 -0.13", "C -2.81 -0.20 -0.13", "C 1.51 1.99 1.39", "C -1.51 1.99 1.39", "C 1.31 1.89 -1.71", "C -1.31 1.89 -1.71", "C 0.00 0.06 2.97", "C 0.00 0.20 -3.07", "Si 1.48 2.98 -0.16", "Si -1.48 2.98 -0.16", "Si 2.93 0.84 1.41", "Si -2.93 0.84 1.41"]}, "in_the_perfect_crystal": {"nearest_atoms": "3 Si at 1.78–1.79 Å", "ang_off_its_site": 2.13, "host_atoms_that_moved_over_0.3_bonds": 1, "Lowdin_charge_e": -0.94, "moment_added_to_the_cell_muB": 0.0, "charge_correction_eV": 0.09, "shape": "The guest has left its site and is bonded to Si, as when it changes places with a neighbour.", "atoms": ["N 0.00 0.00 0.00", "Si 1.73 0.43 0.00", "Si -0.86 0.43 -1.50", "Si -0.86 0.43 1.50", "C 0.00 -2.60 0.00", "C -0.89 2.30 -1.54", "C -0.89 2.30 1.54", "C 1.78 2.30 0.00", "C 2.62 -0.24 -1.52", "C 2.62 -0.24 1.52", "C -2.62 -0.24 -1.51", "C -2.62 -0.24 1.52", "C 0.00 -0.24 -3.04", "C 0.00 -0.24 3.04", "C -1.52 -2.75 0.00", "C 0.76 -2.75 -1.32", "C 0.76 -2.75 1.32"]}}, "notes_on_the_results": {"doubts": ["So whatever happens over about 5 Å from a core may owe more to the cell than to a lone dislocation."]}, "run_times": ["r²SCAN relaxation of the host alone in the dipole's cell, with a search for lower electronic states, in our DFT code (560 atoms): 261 s on 16 vCPUs (AMD EPYC).", "a search of a defect's sites and shapes, with the learned potential PET-MAD, 2 runs (560 to 576 atoms): 420 to 448 s each on 16 vCPUs (AMD EPYC).", "r²SCAN relaxation of the defect in the dipole's cell, with a search for lower electronic states, in our DFT code, 18 runs (560 atoms): 17 to 74 s each on one H100.", "relaxations with a learned potential, and not DFT, 7 runs (560 to 576 atoms): 5 to 11 s each on one shared H100.", "r²SCAN relaxation of the host after the guest has left, in the dipole's cell, with a search for lower electronic states, in our DFT code, 2 runs (560 atoms): 19 to 20 s each on one H100.", "HSE06 single point of the defect in the dipole's cell, with a search for lower electronic states, in our DFT code, 2 runs (560 atoms): 29 to 33 s each on one H100.", "HSE06 single point of the host alone in the dipole's cell, with a search for lower electronic states, in our DFT code (560 atoms): 32 s on one H100.", "r²SCAN relaxation of carriers that the clean core traps, in the dipole's cell, with a search for lower electronic states, in our DFT code, 2 runs (560 atoms): 290 to 336 s each on 16 vCPUs (AMD EPYC).", "dielectric-dependent r²SCAN hybrid single point of the defect in the dipole's cell, with a search for lower electronic states, in our DFT code (560 atoms): 41 s on one H100.", "dielectric-dependent r²SCAN hybrid single point of the host alone in the dipole's cell, with a search for lower electronic states, in our DFT code (560 atoms): 39 s on one H200.", "r²SCAN relaxation of the host alone in the perfect supercell, with a search for lower electronic states, in our DFT code (576 atoms): 245 s on 16 vCPUs (AMD EPYC).", "r²SCAN relaxation of the defect in the perfect supercell, with a search for lower electronic states, in our DFT code, 11 runs (576 atoms): 19 to 56 s each on one H100.", "HSE06 single point of the defect in the perfect supercell, with a search for lower electronic states, in our DFT code, 2 runs (576 atoms): 33 to 43 s each on one H100.", "HSE06 single point of the host alone in the perfect supercell, with a search for lower electronic states, in our DFT code (576 atoms): 29 s on one H200.", "dielectric-dependent r²SCAN hybrid single point of the defect in the perfect supercell, with a search for lower electronic states, in our DFT code (576 atoms): 40 s on one H100.", "dielectric-dependent r²SCAN hybrid single point of the host alone in the perfect supercell, with a search for lower electronic states, in our DFT code (576 atoms): 36 s on one H200."]}